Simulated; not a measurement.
{"formula": "BaCaP4O12", "space_group": "P2_1/c", "property": "elastic stiffness", "method": {"name": "r²SCAN, from the stresses under strains of about 1% with the atoms relaxed, at 0 K", "program": "dft", "known_error": "In our tests of r²SCAN on semiconductors and insulators without moments, the bulk modulus was typically 6% from the measured one (167 crystals), and the shear modulus 4%, mostly too high (57)."}, "notes": ["The constants are the independent ones, in Voigt's notation, with x along a and y in the plane of a and b.", "The first three moduli are a polycrystal's, as Hill's means of Reuss's and Voigt's bounds, and they give the sound speeds and the Debye temperature. The hydrostatic bulk modulus is a single crystal's, in the limit of zero pressure. The minimum conductivity is Cahill's estimate of what vibrations alone would carry in the same solid fully disordered, at high temperature, and isn't the crystal's.", "An elastically stable crystal can still have unstable vibrations.", "The remaining notes are on the crystal's structure and ground state.", "The gap in r²SCAN is typically 20 to 30% too narrow, by our tests."], "values": {"bulk_modulus_GPa": 42.2, "shear_modulus_GPa": 25.6, "young_modulus_GPa": 63.9, "poisson_ratio": 0.25, "elastically_stable": true, "elastic_constants_GPa": {"C11": 94.4, "C12": 17.4, "C13": 23.4, "C22": 61.9, "C23": 36.6, "C33": 70.9, "C44": 22.2, "C55": 29.9, "C66": 36.4, "C15": -0.8, "C25": 2.8, "C35": -1.6, "C46": 9.3}, "density_g_per_cm3": 3.2, "hydrostatic_bulk_modulus_GPa": 41.9, "bulk_modulus_bounds_GPa": [41.9, 42.4], "shear_modulus_bounds_GPa": [23.5, 27.7], "universal_anisotropy_index": 0.9, "bulk_over_shear_modulus": 1.65, "young_moduli_along_x_y_z_GPa": [86.0, 42.2, 47.0], "linear_compressibilities_along_x_y_z_per_TPa": [7.09, 10.4, 6.38], "longitudinal_sound_speed_km_per_s": 4.88, "transverse_sound_speed_km_per_s": 2.83, "mean_sound_speed_km_per_s": 3.14, "debye_temperature_K": 386, "minimum_lattice_thermal_conductivity_W_per_m_K": 1.0}, "structure": {"cell": {"a": 7.257, "b": 9.246, "c": 16.773, "beta": 114.65}, "sites": [["Ba", "4e", 0.1478, 0.1081, 0.1333], ["Ca", "4e", 0.3463, 0.7372, 0.8444], ["P", "4e", 0.0867, 0.1025, 0.3233], ["P", "4e", 0.2774, 0.7486, 0.5427], ["P", "4e", 0.3052, 0.5184, 0.1723], ["P", "4e", 0.3136, 0.1595, 0.9388], ["O", "4e", 0.0183, 0.7056, 0.2502], ["O", "4e", 0.0706, 0.5105, 0.1538], ["O", "4e", 0.1397, 0.654, 0.5651], ["O", "4e", 0.1904, 0.0399, 0.8838], ["O", "4e", 0.2007, 0.1861, 0.4136], ["O", "4e", 0.2166, 0.7253, 0.9473], ["O", "4e", 0.2304, 0.4988, 0.8089], ["O", "4e", 0.3006, 0.595, 0.0862], ["O", "4e", 0.3677, 0.1338, 0.6681], ["O", "4e", 0.3886, 0.1514, 0.0364], ["O", "4e", 0.4214, 0.6062, 0.2522], ["O", "4e", 0.4987, 0.1847, 0.9109]], "relaxed_in": "r²SCAN", "starting_structure": "a calculated one from the Materials Project"}, "ground_state": {"method": "r²SCAN", "program": "dft", "energy_above_hull_meV_per_atom": 0, "magnetic_order": "none"}, "run_times": {"this_property": ["r²SCAN relaxation in a fixed cell for the elastic constants, 9 runs (72 atoms, 24 k-points): from 60 s (6 steps) to 2.0 min (9 steps) on 16 vCPUs (AMD EPYC), summing to 14 min."]}}